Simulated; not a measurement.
{"formula": "Ag3PS4", "space_group": "Pmn2_1", "property": "point defect", "of": {"defect": "interstitial Ag"}, "method": {"name": "HSE06 supercell at one k-point, with the atoms held where r²SCAN left them after a search in PBEsol, and corrected for its size", "program": "VASP 6.6.1, with our DFT code for the band gap and the permittivities, and pydefect 0.10.1 for the correction", "known_error": "This sort of defect wasn't checked systematically, but donors' levels deeper than 0.1 eV were 0.3 eV from measured ones on average, and anion vacancies' 0.5 eV."}, "notes": ["Charges from +3 to −1 were calculated, in a supercell of 48 atoms whose images lie 9.5 Å apart. There, at one mean-value k-point, away from Γ, VASP relaxed nine defect structures with PBEsol, and then, with r²SCAN, the best at each charge that the defect held. A relaxation stops, often at its first step in the second functional, once it is predicted to gain under 4 meV more in the first or 8 meV in the second, and that gain is counted. One that runs out of steps may have up to 50 meV left. The size correction (after Kumagai and Oba) uses a static permittivity of 8.8 to 9.7 by axis.", "Where Ag has a partly filled d or f shell, its levels are less sure, since its structures and spins are r²SCAN's, and a hybrid too can misplace such a shell.", "Only its likeliest places were calculated, so a lower one may have been missed. Only the nearest neighbours are listed, so longer bonds may be left out.", "The remaining notes are on the crystal's structure and ground state.", "r²SCAN puts Cu's and Ag's filled d levels too high, so such a compound's gap is typically 0.6 to 1.1 eV too narrow, and can close."], "values": {"host_band_gap_eV": 2.24, "stable_charges": [1, -1], "transition_levels": [{"charges": "+1/-1", "above_valence_band_eV": 1.7, "below_conduction_band_eV": 0.54}]}, "structure": {"cell": {"a": 7.64, "b": 6.902, "c": 6.518}, "sites": [["Ag", "2a", 0, 0.1469, 0], ["Ag", "4b", 0.2245, 0.3006, 0.4476], ["P", "2a", 0, 0.806, 0.4711], ["S", "2a", 0, 0.0776, 0.6022], ["S", "2a", 0, 0.8084, 0.157], ["S", "4b", 0.2202, 0.6577, 0.5694]], "relaxed_in": "r²SCAN", "starting_structure": "a measured one from the Crystallography Open Database"}, "ground_state": {"method": "r²SCAN", "program": "our DFT code", "energy_above_hull_meV_per_atom": 0, "magnetic_order": "none"}, "notes_on_the_results": {"notes": ["VASP then ran HSE06 on three of the defect's structures and on the perfect cell, with the atoms held. Those are the states that were stable in r²SCAN or might become so, and the hybrid hasn't tested any other charge. The valence-band top is the perfect cell's highest level, moved by r²SCAN's step from its k-point to the true top, and the gap of 2.2 eV is HSE06's by our DFT code.", "As the Fermi level rises through the gap, the defect's charge goes from +1 to −1. (+1/−1) lies 1.70 eV above the valence-band top and 0.54 eV below the conduction-band bottom. It takes more than one electron at once (negative U), and there the charge 0 lies 0.33 eV higher.", "Counting from the valence-band top, the study from r²SCAN's energies, in the same gap, has (+1/−1) at 1.60 eV.", "At a charge of +1, it has 6 S at 2.72 to 3.20 Å and 5 Ag at 2.77 to 3.14 Å. At a charge of −1, it has 4 S at 2.47 to 2.95 Å and 3 Ag at 2.76 to 2.97 Å, and 3 S atoms have moved 0.7 to 0.8 Å off their sites."]}, "run_times": {"this_property": ["Our DFT code, r²SCAN single point (16 atoms, 36 k-points): 15 s on 4 vCPUs (AMD EPYC).", "Our DFT code, HSE06 single point (16 atoms, 36 k-points): 75 s on 16 vCPUs (AMD EPYC).", "Our DFT code, r²SCAN single point with band energies (16 atoms, 54 k-points, bands at 4 k-points): 18 s on 4 vCPUs (AMD EPYC).", "Our DFT code, r²SCAN DFPT Γ-point phonons, permittivity and Born charges with their ground state (16 atoms, 48 k-points, further k-points of its own for the field's response): 1.9 min on 16 vCPUs (AMD EPYC).", "pydefect, finite-size charge corrections, 19 runs: 2 to 3 s each on 4 vCPUs, summing to 39 s.", "Its runs, timed or not, include those on the perfect crystal, and the semilocal search for the defect's structures."]}}